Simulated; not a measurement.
{"formula": "Nb2SiTe4", "space_group": "P2/m", "property": "relaxed structure and formation energy", "method": {"name": "r²SCAN+rVV10", "program": "dft", "known_error": "On layered crystals in our tests, it missed measured formation enthalpies by 0.08 eV per atom and volumes by 1.9% on average. Its competing phases and elements may have used any of our builds. Put on one zero, their energies agreed within 0.13 meV per atom in nine of ten, but about one magnetic run in fifty ended in another state."}, "notes": ["The values with spin–orbit coupling rest on a further run, with no atom moved. All the others leave it out.", "The hull is built from a list of measured and predicted phases of these elements, in the same method. Most of those were relaxed by a learned potential and then loosely by DFT, which in a few left the potential's cell as it was.", "In our tests the cohesive energies of 22 transition metals missed by 0.4 eV per atom on average, and a compound carries its elements' errors in proportion.", "The states at the Fermi level are averaged over about 0.1 eV.", "A label such as Te1 counts that element's sites, in the structure's order.", "The formation energy is relative to bcc Nb, diamond Si and trigonal Te."], "values": {"formation_energy_eV_per_atom": -0.519, "energy_above_hull_meV_per_atom": 48, "cohesive_energy_eV_per_atom": 4.57, "band_gap_eV": 0.0, "states_at_fermi_level_per_eV_per_atom": 0.24, "unenhanced_sommerfeld_coefficient_mJ_per_K2_per_mol_of_atoms": 0.57, "density_g_per_cm3": 6.64, "volume_Å3_per_atom": 25.86, "magnetic_order": "none", "formation_energy_with_spin_orbit_eV_per_atom": -0.512, "band_gap_with_spin_orbit_eV": 0.0, "states_at_fermi_level_with_spin_orbit_per_eV_per_atom": 0.24, "dimensions_of_bonding": 2, "is_polar": false, "nearest_neighbours_Å": {"Nb–Si": 2.72, "Si–Te": 2.72, "Nb–Te": 2.88}, "neighbours": {"Nb": "2 Si at 2.72 Å, 3 Nb (1 at 2.83 and 2 at 3.54 Å) and 6 Te (2 at 2.88, 2 at 2.89 and 2 at 2.92 Å) [NbTe₆ trigonal prism]", "Si": "4 Nb at 2.72 Å and 4 Te at 2.72 Å", "Te1": "2 Si at 2.72 Å and 2 Nb at 2.92 Å", "Te2": "4 Nb (2 at 2.88 and 2 at 2.89 Å)"}, "shortest_distances_of_other_pairs_Å": {"Si–Si": 3.54}, "lowest_mixture_of_other_formulas": [{"formula": "Nb3SiTe6", "space_group": "Pnma", "share_of_atoms": 0.899, "formation_energy_eV_per_atom": -0.563, "structure_is_from": "the Materials Project"}, {"formula": "Si2Te3", "space_group": "P1", "share_of_atoms": 0.053, "formation_energy_eV_per_atom": -0.097, "structure_is_from": "our own calculations"}, {"formula": "NbSi2", "space_group": "P6_422", "share_of_atoms": 0.048, "formation_energy_eV_per_atom": -0.562, "structure_is_from": "the Materials Project"}], "energy_above_that_mixture_meV_per_atom": 19}, "measured": ["Measured on Nb2SiTe4 (monoclinic layered, P21/c): band gap 0.3 eV (single crystal, 77 K, ARPES)."], "structure": {"cell": {"a": 6.962, "b": 3.544, "c": 7.65, "beta": 106.48}, "sites": [["Nb", "2m", 0.2966, 0, 0.9999], ["Si", "1b", 0, 0.5, 0], ["Te", "2m", 0.088, 0, 0.2816], ["Te", "2n", 0.4245, 0.5, 0.7569]], "relaxed_in": "r²SCAN+rVV10", "before_relaxation": {"source": "a calculated one from the Alexandria database", "space_group": "P-1", "cell": {"a": 3.55, "b": 6.987, "c": 8.158, "alpha": 74.98, "beta": 88.04, "gamma": 89.98}, "sites": [["Nb", "2i", 0.4999, 0.7054, 0], ["Si", "1a", 0, 0, 0], ["Te", "2i", 0.018, 0.5689, 0.7728], ["Te", "2i", 0.4788, 0.9193, 0.2672]]}}, "notes_on_the_results": {"notes": ["DFT reaches this structure both by itself and after a learned potential has taken the relaxation's first steps. No distortion of lower symmetry was looked for, except any that an order of spins or orbitals brings, so the crystal may be unstable against one.", "The crystal's relaxation began in space group P-1 with 7 atoms in the primitive cell, and ended within 0.03 Å of the higher symmetry of space group P2/m.", "Through its 6 Te, Nb shares a face with 1 Nb, and edges with 5 Nb and 2 Si. Through its 4 Te, Si shares edges with 4 Nb and 2 Si.", "The strongest bonds, judged by their lengths, form layers, and the shortest contact between those is Te–Te at 3.87 Å.", "The crystal lies 48 meV per atom above another structure of this formula, one from the Materials Project in space group P2_1/c. That structure has a formation energy of −0.568 eV per atom and 25.9 Å³ per atom, and is listed with 28 atoms in its primitive cell. On its own mesh of k-points, that structure's gap is 0.2 eV in r²SCAN+rVV10 (a full calculation, which looks between those k-points, may find it up to 1 eV narrower, or closed). The Materials Project or the COD lists a sample in that space group.", "No lower state came from starting with parallel spins.", "It has no gap, as the valence and conduction bands overlap, by at least 0.63 eV.", "With spin–orbit coupling it has no gap, as the valence and conduction bands overlap by at least 0.65 eV. Without it there is none, as they overlap by at least 0.63 eV. The two overlaps come from different k-points, so a change in them needn't all be the coupling's."]}, "run_times": {"relaxation_and_ground_state": ["The learned potential PET-MAD, first guess at the structure, which DFT may not use (7 atoms): 12 s on 4 vCPUs (AMD EPYC).", "r²SCAN+rVV10 single point, 2 runs (7 atoms, 60 k-points, spin-polarised): 16 to 19 s each on 4 vCPUs (AMD EPYC).", "r²SCAN+rVV10 single point, 3 runs (7 atoms, 192 k-points, light settings): from 7 s to 10 s (spin-polarised) on 16 vCPUs (AMD EPYC), summing to 27 s.", "r²SCAN+rVV10 relaxation, 5 runs (7 atoms): from 8 s (84 k-points, 4 steps) to 27 s (490 k-points, 6 steps) on 16 vCPUs, summing to 76 s.", "r²SCAN+rVV10 single point with band energies, 3 runs (7 atoms, 270 k-points): from 10 s (bands at 68 k-points) to 47 s (bands at 594 k-points) on 16 vCPUs, summing to 67 s.", "r²SCAN+rVV10 single point with density of states (7 atoms, 120 k-points, 960-point k-mesh for the density of states): 10 s on 16 vCPUs (AMD EPYC).", "r²SCAN+rVV10+SOC single point with density of states (7 atoms, 120 k-points, 960-point k-mesh for the density of states): 1.7 min on 16 vCPUs (Intel Xeon).", "r²SCAN+rVV10+SOC single point with band energies (7 atoms, 120 k-points, bands at 15 k-points): 14 s on 16 vCPUs (AMD EPYC).", "Together these used 82 vCPU-minutes."]}}